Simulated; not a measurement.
{"formula": "SrCuSF", "space_group": "P4/nmm", "property": "point defect", "of": {"defect": "N on S's site"}, "method": {"name": "HSE06 supercell at one k-point, with the atoms held where r²SCAN left them after a search in PBEsol, and corrected for its size", "program": "VASP 6.6.1, with our DFT code for the band gap and the permittivities, and pydefect 0.10.1 for the correction", "known_error": "Only two deep acceptors' levels were checked, which were 0.06 and 0.13 eV deeper than measured."}, "notes": ["Charges from +1 to −1 were calculated, in a supercell of 64 atoms whose images lie 11.1 Å apart. There, at one mean-value k-point, away from Γ, VASP relaxed ten defect structures with PBEsol, and then, with r²SCAN, the best at each charge that the defect held. A relaxation stops, often at its first step in the second functional, once it is predicted to gain under 4 meV more in the first or 8 meV in the second, and that gain is counted. One that runs out of steps may have up to 50 meV left. The size correction (after Kumagai and Oba) uses a static permittivity of 10.9 to 13.3 by axis.", "Each charge's spin was chosen at a k-point that splits degenerate levels, and in PBEsol unless another came close there, so a higher one may be the true one. Only the nearest neighbours are listed, so longer bonds may be left out.", "The remaining notes are on the crystal's structure and ground state.", "r²SCAN puts Cu's and Ag's filled d levels too high, so such a compound's gap is typically 0.6 to 1.1 eV too narrow, and can close."], "caution": "Some of these results are doubtful; see the notes after them.", "values": {"host_band_gap_eV": 2.87, "stable_charges": null, "transition_levels": null}, "structure": {"origin_choice": 2, "cell": {"a": 3.935, "c": 8.664}, "sites": [["Sr", "2c", 0.25, 0.25, 0.3308], ["Cu", "2a", 0.75, 0.25, 0], ["S", "2c", 0.25, 0.25, 0.8396], ["F", "2b", 0.75, 0.25, 0.5]], "relaxed_in": "r²SCAN", "starting_structure": "a calculated one from the Materials Project"}, "ground_state": {"method": "r²SCAN", "program": "our DFT code", "energy_above_hull_meV_per_atom": 0, "magnetic_order": "none"}, "notes_on_the_results": {"notes": ["VASP then ran HSE06 on two of the defect's structures and on the perfect cell, with the atoms held. Those are the states that were stable in r²SCAN or might become so, and the hybrid hasn't tested any other charge. The valence-band top is the perfect cell's highest level, moved by r²SCAN's step from its k-point to the true top, and the gap of 2.9 eV is HSE06's by our DFT code.", "A charge of +1 isn't counted, since its last carriers may belong to the host, and stay near the defect only in so small a cell. But it may be a real state of the defect.", "As the Fermi level rises through the gap, the defect's charge seems to go from +1 to −1. (+1/−1) isn't settled: at a charge of 0, the search for a trapped hole found only one that has at most a quarter of its orbital on any one atom, and whose depth this method can't give. Such a carrier can still be a small polaron that one atom shares with its neighbours. By r²SCAN or r²SCAN+rVV10, with the self-interaction taken out, most that we examined had over two thirds of their orbital on seven atoms. Whatever that state's energy, the charges +1 and −1 cross 0.55 eV above the valence-band top and 2.32 eV below the conduction-band bottom, so the acceptor level is at least that deep. The charge of +1 may not be stable at all, since the state at a charge of 0 may lie lower.", "Counting from the valence-band top, the study from r²SCAN's energies, in the same gap, has (+1/−1) unsettled at 0.55 eV. Not all of that study's levels are settled.", "At a charge of −1, it has 4 Cu at 2.02 to 2.06 Å and 4 Sr at 3.13 Å, where S had 4 Cu at 2.41 Å and 4 Sr at 3.15 Å. At a charge of +1, with two unpaired electrons and 32% of the atoms' spin on one N, it has 4 Cu at 1.95 to 1.99 Å, where S had 4 Cu at 2.41 Å and 4 Sr at 3.15 Å (of which 4 Sr are now 3.42 to 3.45 Å away), and lies 0.5 Å off the site.", "HSE06 often makes so wide a gap too narrow, by a few tenths of an eV or, in the widest, by over 2 eV, so levels may lie further from one edge or both than is given, and one just inside the true gap may be missed."]}, "run_times": {"this_property": ["Our DFT code, r²SCAN single point (8 atoms, 64 k-points): 7 s on 4 vCPUs (AMD EPYC).", "Our DFT code, HSE06 single point (8 atoms, 64 k-points): 14 s on 16 vCPUs (AMD EPYC).", "Our DFT code, r²SCAN single point with band energies (8 atoms, 128 k-points, bands at 4 k-points): 9 s on 4 vCPUs (AMD EPYC).", "Our DFT code, r²SCAN DFPT Γ-point phonons, permittivity and Born charges with their ground state (8 atoms, 100 k-points, further k-points of its own for the field's response): 30 s on 16 vCPUs (AMD EPYC).", "pydefect, finite-size charge corrections, 19 runs: 2 to 3 s each on 4 vCPUs, summing to 39 s.", "Its runs, timed or not, include those on the perfect crystal, and the semilocal search for the defect's structures."]}}